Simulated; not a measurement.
{"formula": "MoP", "space_group": "Pnma", "property": "optical response and colour of a metal", "method": {"name": "r²SCAN", "program": "dft", "known_error": "In our tests on 21 metals, its reflectance near 633 nm missed the measured one by 4 percentage points in the median, but by 19 to 28 in copper, TiN and AuAl₂, and in an earlier test by 38 in VN."}, "notes": ["The spectrum is that of independent particles, without local fields or spin–orbit coupling. The free electrons' damping isn't calculated, but taken as 0.1 eV. The transitions between bands are smeared by 0.1 eV, and their lifetimes, which would smooth peaks and dips, are left out.", "A reflectance is a flat surface's at normal incidence, and the colour is that of its mirror reflection in daylight. They and ε are means over polarisations. The film is free-standing and has that mean ε, and the sunlight is AM1.5G. The sphere is far smaller than the wavelength, and a value for a range is a mean over photon energy.", "The lowest plasmon is taken as the first energy at which ε₁ rises through zero with an ε₂ under 2, or under 5 if that zero is sharp. The strongest peak of energy loss can lie far higher. Over 8 eV ε₁ often grazes zero, so the plasmon can be many eV wide, and another zero could have counted. Its energy hasn't been tested against measurement."], "values": {"unscreened_plasma_energy_of_free_electrons_eV": 3.42, "least_unscreened_plasma_energy_over_polarisations_eV": 2.64, "polarisation_of_plasmon_and_onset": "along a", "lowest_plasmon_eV": 22.86, "interband_onset_eV": null, "reflectance_percent": {"450 nm": 47, "550 nm": 50, "633 nm": 54, "650 nm": 55}, "permittivity_at_633_nm": {"ε1": 2.8, "ε2": 23}, "interband_ε2": {"0.5 eV": 44, "0.75 eV": 38, "1 eV": 28, "1.25 eV": 29, "1.5 eV": 33, "2 eV": 22, "3 eV": 15, "5 eV": 13}, "colour_CIELAB": {"L*": 76, "a*": 2, "b*": 3, "C*": 4}, "sunlight_absorbed_by_an_opaque_piece_percent": 45, "daylight_through_a_10_nm_film_percent": 23, "width_of_hyperbolic_range_eV": 0.0, "absorption_of_a_small_sphere_in_water_um2_per_um3": {"400 to 700 nm": 12, "700 to 1350 nm": 3.8}, "mean_interband_ε2_from_800_to_2500_nm": 34}, "structure": {"cell": {"a": 5.721, "b": 3.251, "c": 6.246}, "sites": [["Mo", "4c", 0.0126, 0.25, 0.1888], ["P", "4c", 0.1862, 0.25, 0.5664]], "relaxed_in": "r²SCAN", "starting_structure": "a calculated one from the Alexandria database"}, "ground_state": {"method": "r²SCAN", "program": "dft", "energy_above_hull_meV_per_atom": 99, "magnetic_order": "none"}, "notes_on_the_results": {"notes": ["The free electrons' plasma energy is 3.42 eV (3.9 along a, 3.6 along b and 2.6 along c). The plasmon is given for light polarised along a, where the crystal conducts best. That polarisation's ε₁ first rises through zero at 0.92 eV, but with an ε₂ of 36 that is too damped to count as a plasmon. The lowest zero that is sharp, or has little loss, is the plasmon at 22.86 eV.", "Up to 8 eV, the mean ε₂ of the transitions between bands has a local peak of 33 at 1.5 eV. For light polarised along a, the ε₂ of the transitions between bands is already over 1 at 0.3 eV, the lowest energy that is looked at, so no onset is given. A clear window, in which it stays under 1 just above the plasmon, is looked for only where the plasmon lies under 5 eV.", "At 633 nm, by axis, ε is −1.6 + 20i along a, 4.9 + 23i along b and 5.2 + 24i along c. Depending on the polarisation, it reflects 55% along a, 53% along b and 54% along c, a contrast of 2 points.", "The absorption of a small sphere of it in water has no strong, clear peak between 0.5 and 5 eV, but rises to 36 μm² per μm³ by 5 eV. The sphere's plasmon needs ε₁ near −3.5 and a small ε₂.", "From 5.65 eV to 6.55 eV, ε₁ is negative for one polarisation and positive for another, and that is the widest of several such stretches. But to count as hyperbolic it has to be larger in size than ε₂ in both, and no such range is 0.05 eV wide. Within that stretch it comes nearest at 6.32 eV, where ε is −2.2 + 17i along a, −0.73 + 11i along b and 1.6 + 12i along c.", "The remaining notes are on the crystal's structure and ground state.", "The crystal lies 99 meV per atom above another structure of this formula, a measured one (COD 1539074) in space group P-6m2."]}, "run_times": {"this_property": ["r²SCAN single point with independent-particle optics (8 atoms, 500 k-points, 57 empty bands): 5.4 min on 4 vCPUs (AMD EPYC)."]}}